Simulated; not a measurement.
{"formula": "Ca5CuO6", "space_group": "C2/m", "property": "surface energy and band edges", "of": {"face": "(1 0 -1)", "termination": "O, with Ca5CuO4 at 0.24 Å beneath it as cut"}, "method": {"name": "r²SCAN on a slab, with HSE06 for the band edges that are marked so", "program": "dft", "known_error": "Magnets with a gap are untested, and on ten faces of other crystals ionisation energies were on average 0.8 eV too low in r²SCAN and 0.4 eV off in HSE06, and up to 1.7 and 1.1 too low."}, "notes": ["The slab was started in the crystal's magnetic order, and no other was tried at the face.", "The band edges are the crystal's own, and leave out the face's states in the gap.", "The moments are sizes, for each element's outermost atoms, however deep those lie. Each is within a sphere whose radius is about 0.4 of its atom's shortest bond, so a change in that bond at the face changes the value by that alone.", "The cut breaks 14.7 Ca–O (2.30 to 2.55 Å) and 2.9 Cu–O (2.06 Å) bonds per nm², for the two new faces together.", "The slab's atoms weren't shaken in DFT, so any distortion that orders the orbitals at the face may have been missed. In our tests with a U on six faces whose ions have a choice of orbitals, shaking lowered two surface energies, by 12 and 23%.", "The slab is bare and stoichiometric. A learned potential (PET-OMat) chose its cut and starting positions, from which r²SCAN relaxed it, with its middle held. A reconstruction may have been missed.", "The remaining notes are on the crystal's structure and ground state.", "r²SCAN can choose the wrong magnetic order, or give one to a crystal that really has none."], "caution": "Some of these results are doubtful; see the notes after them.", "structure": {"cell": {"a": 5.713, "b": 10.109, "c": 5.704, "beta": 107.64}, "sites": [["Ca", "2a", 0, 0, 0], ["Ca", "4g", 0, 0.3359, 0], ["Ca", "4h", 0, 0.1698, 0.5], ["Cu", "2d", 0, 0.5, 0.5], ["O", "4i", 0.2747, 0, 0.7223], ["O", "8j", 0.2428, 0.1662, 0.2427]], "relaxed_in": "r²SCAN", "starting_structure": "a calculated one from the Alexandria database", "slab": {"atoms": 192, "thickness_A": 18.4, "surface_cell": {"a": 10.11, "b": 13.48, "gamma": 90.0}}}, "values": {"surface_energy_J_per_m2": 0.77, "ionisation_energy_eV": 3.6, "electron_affinity_eV": 2.69, "ionisation_energy_hse06_eV": 4.71, "electron_affinity_hse06_eV": 1.71, "gap_at_face_eV": 0.48, "empty_surface_states_below_conduction_bottom_eV": 0.42, "tensile_surface_stress_averaged_over_directions_N_per_m": 1.0, "outer_atoms_move_out_from_slab_middle_A": {"O": -0.19}, "moment_within_spheres_of_topmost_atoms_μB": {"Cu": 0.58}, "their_moment_within_spheres_in_the_crystal_μB": {"Cu": 0.64}}, "ground_state": {"method": "r²SCAN", "program": "dft", "energy_above_hull_meV_per_atom": 94, "magnetic_order": "antiferromagnetic", "kind_of_order_is_decided_in_this_method": false}, "notes_on_the_results": {"notes": ["Relaxed in a learned potential, the crystal itself gains a little by distorting, which may have lowered this surface energy by up to 0.05 J/m².", "The remaining notes are on the crystal's structure and ground state.", "The magnetic order is undecided, since the lowest states are too close to rank with confidence.", "The gap depends on the order: in r²SCAN and on the same k-points, another state, with a net moment of 1.0 μB per formula unit, has a gap that is 0.10 eV narrower.", "Without a U, the gap in r²SCAN of a compound with moments on an open d shell can be several times too narrow."]}, "run_times": {"this_property": ["The learned potential PET-OMat, first guess at the structure, which DFT may not use (24 atoms): 10 s on 4 vCPUs (AMD EPYC).", "The learned potential PET-OMat, screening and relaxations of candidate slabs, 5 runs: from 10 s (at most 96 atoms) to 7.5 min (at most 96 atoms, 11 faces) on 16 vCPUs (AMD EPYC), summing to 15 min.", "r²SCAN relaxation in a fixed cell, 6 runs (6 k-points, spin-polarised, cell with vacuum): from 93 s (96 atoms, 5 steps) to 8.6 min (192 atoms, 7 steps) on 16 vCPUs (AMD EPYC), summing to 24 min.", "r²SCAN single point, 12 runs (spin-polarised): from 19 s (24 atoms, 135 k-points) to 7.0 min (192 atoms, 8 k-points, cell with vacuum) on 16 vCPUs (AMD EPYC), summing to 26 min.", "r²SCAN single point with band energies, 4 runs (spin-polarised): from 14 s (24 atoms, 75 k-points, bands at 1 k-point) to 13 min (192 atoms, 8 k-points, bands at 17 k-points, cell with vacuum) on 16 vCPUs (AMD EPYC), summing to 31 min.", "r²SCAN single point with band energies (24 atoms, 24 k-points, bands at 1 k-point, spin-polarised): 26 s on 4 vCPUs (AMD EPYC).", "HSE06 single point, 4 runs (spin-polarised): from 32 s (24 atoms, 24 k-points) to 14 min (120 atoms, 4 k-points, cell with vacuum) on 16 vCPUs (AMD EPYC), summing to 37 min.", "Together these used 35 vCPU-hours.", "These runs were for 3 cuts of its faces together."]}}